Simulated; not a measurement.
{"formula": "Tm", "space_group": "P6_3/mmc", "property": "sound speeds, the Debye temperature, and rough estimates of the thermal conductivity", "method": {"name": "Christoffel's equation for sound, starting from the crystal as relaxed in AM05", "program": "VASP 6.6.1", "run_in": "AM05", "by_quantity": ["Debye temperature, longitudinal speed of sound, transverse speed of sound: AM05, from the elastic constants"], "in_general": "The elastic constants, from strained cells in the ground state's own method, give the speeds and the Debye temperature. Cahill's model gives the conductivity of a glass, and Slack's formula a rough one for the crystal, with no scattering calculated and the anharmonicity guessed from Poisson's ratio. In our test on 51 measured crystals, with r²SCAN's elastic constants, Slack's was typically off by a factor of 2.6, either way. The ground state's own program gives the stresses. Our own scripts fit the elastic constants to them, and apply the published formulas.", "caveats": ["Our PAW files hold the 4f electrons of Tm in the core, as those of a trivalent ion, so its 4f moments and levels are left out unless a method treats that shell by name."]}, "values": {"longitudinal_sound_speed_of_a_polycrystal_in_km/s": 3.07, "shear_sound_speed_of_a_polycrystal_in_km/s": 1.84, "Debye_mean_of_the_sound_speeds_in_km/s": 2.03, "highest_sound_speed_in_any_direction_in_km/s": 3.16, "lowest_sound_speed_in_any_direction_in_km/s": 1.8, "acoustic_impedance_of_a_polycrystal_in_MRayl": 29.7, "Debye_temperature_from_the_elastic_constants_in_K": 197, "least_lattice_thermal_conductivity_at_300_K_by_Cahill's_model_in_W/(m_K)": 0.39, "lattice_thermal_conductivity_at_300_K_by_Slack's_formula_in_W/(m_K)": null}, "structure": {"cell": {"a": 3.508, "c": 5.448}, "sites": [["Tm", "2c", "1/3", "2/3", 0.25]], "relaxed_in": "AM05", "starting_structure": "a measured one from the Crystallography Open Database"}, "notes_on_the_results": {"notes": ["Sound, from the elastic constants by VASP's AM05: in a polycrystal 3.07 km/s lengthwise and 1.84 in shear, from a bulk modulus of 47.5 GPa, a shear modulus of 32.7 GPa and a density of 9.66 g/cm³. Its acoustic impedance is 29.7 MRayl.", "The three waves' speeds in km/s are 3.08, 1.83 and 1.80 along a; 3.16, 1.80 and 1.80 along c. Over all directions they range from 1.80 to 3.16.", "Debye temperature: 197 K, from a mean speed of 2.03 km/s, which is over the single crystal's directions and weights the slowest waves most.", "Cahill's model gives 0.39 W/(m K) at 300 K for the conductivity that its lattice would have as a glass, which is roughly the least that it could have.", "In AM05 it is a metal, whose electrons carry and scatter heat, so Slack's estimate is left out."]}, "run_times": {"this_calculation": ["The learned potential PET-OMat, finite-difference Hessian to precondition DFT's relaxation, 4 runs (2 atoms): 1 to 14 s each on 4 vCPUs (AMD EPYC), summing to 30 s.", "VASP, AM05 relaxation in a fixed cell for the elastic constants, 4 runs (2 atoms, 7,935 k-points): from 13 s (1 step) to 2.5 min (3 steps) on 16 vCPUs (AMD EPYC), summing to 4.8 min.", "Together these used 79 vCPU-minutes."]}}